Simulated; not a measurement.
{"formula": "Gd2AlGe6", "space_group": "C2/m", "property": "Mössbauer parameters", "of": {"nucleus": "155Gd"}, "method": {"name": "r²SCAN", "program": "dft", "known_error": "In our tests its isomer shifts missed 17 measured ones by 0.02 mm/s on average, of a range of 0.7."}, "notes": ["The parameters are for atoms at rest. Velocities are for the γ ray of 86.5 keV. The coupling is eQVzz, for the ground level's tabulated quadrupole moment Q of +1270 mb (Stone, IAEA, INDC(NDS)-0833, 2021).", "The isomer shift is against a source in SmPd₃, from the density at the nucleus by a straight line that is fitted to the measured shifts of 17 sites. Thirteen of those sites are in closely related silicides, and none is in an oxide. In our tests on three metals, Vzz was 0.4 to 1.6 times the measured one.", "Spin–orbit coupling is left out, which can move the gradients at and beside Gd. In our tests it moved some heavy elements' by next to nothing, and Bi's in Bi₂Se₃ by over half.", "The gradients are those of the magnetic state, whose order, uneven filling of the orbitals or slight distortion can give a site a gradient or an asymmetry that the structure's symmetry forbids.", "Where the asymmetry is near 1, the signs and Vzz's axis say little.", "The remaining notes are on the crystal's structure and ground state.", "r²SCAN can choose the wrong magnetic order in a metal."], "values": {"sites": {"Gd": {"isomer_shift_mm_per_s": 0.66, "quadrupole_coupling_mm_per_s": 1.78, "Vzz_1e21_V_per_m2": 4.05, "asymmetry": 0.87, "Vzz_axis": "at 74° to its shortest bond (to Ge)"}}}, "structure": {"cell": {"a": 8.307, "b": 8.594, "c": 10.537, "beta": 101.85}, "sites": [["Gd", "8j", 0.0883, 0.2473, 0.3377], ["Al", "4i", 0.1981, 0, 0.8012], ["Ge", "4i", 0.0703, 0, 0.1163], ["Ge", "4i", 0.1471, 0, 0.5597], ["Ge", "4i", 0.3643, 0, 0.4145], ["Ge", "4i", 0.4912, 0, 0.1168], ["Ge", "8j", 0.2185, 0.2869, 0.8836]], "relaxed_in": "r²SCAN", "starting_structure": "a calculated one from the Materials Project"}, "ground_state": {"method": "r²SCAN", "program": "dft", "energy_above_hull_meV_per_atom": 30, "magnetic_order": "antiferromagnetic"}, "notes_on_the_results": {"notes": ["No hyperfine field is given, since in our tests at Eu and Gd its contact part was 3 to 8 times the whole measured field."]}, "run_times": {"this_property": ["r²SCAN single point with electric field gradients, 2 runs (36 atoms, spin-polarised): 98 s (72 k-points) and 3.1 min (150 k-points) on 16 vCPUs (AMD EPYC)."]}}